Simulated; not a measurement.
{"formula": "CsNaMnS3", "space_group": "Cmcm", "property": "electric field gradients and quadrupole couplings", "method": {"name": "r²SCAN+rVV10", "program": "dft", "known_error": "In our tests on 74 crystals, none a known magnet or with a U, 83 quadrupole couplings lay typically 10% from the measured ones, but small ones can be far off, and in four salts with nearly degenerate d orbitals Fe's Mössbauer splittings were mostly 1.6 to 3 times too large."}, "notes": ["The gradients are for atoms at rest. Vzz is the tensor's principal value of largest size. A coupling is the size of eQVzz/h, for the isotope's tabulated quadrupole moment Q (Stone, IAEA, INDC(NDS)-0833, 2021). A site's number counts its element's sites in the structure's order.", "The gradients are those of the magnetic state, whose order, uneven filling of the orbitals or slight distortion can give a site a gradient or an asymmetry that the structure's symmetry forbids. Where it makes a site's atoms differ, the largest is given. An NQR line leaves out the hyperfine field of that order, which would split it.", "The remaining notes are on the crystal's structure and ground state.", "Without a U, r²SCAN+rVV10 can turn an insulating sulfide or selenide with moments into a metal, as r²SCAN did GaV₄S₈ in our tests, though most such metals had no gap in HSE06 either.", "r²SCAN+rVV10 can give a metal moments that are too large, or that the real one lacks, and can choose the wrong order."], "caution": "Some of these results are doubtful; see the notes after them.", "structure": {"cell": {"a": 7.06, "b": 12.743, "c": 6.668}, "sites": [["Cs", "4c", 0, 0.2431, 0.25], ["Na", "4c", 0, 0.9214, 0.25], ["Mn", "4c", 0, 0.5423, 0.25], ["S", "4c", 0, 0.7125, 0.25], ["S", "8e", 0.2836, 0, 0]], "relaxed_in": "r²SCAN+rVV10", "starting_structure": "a calculated one from the Alexandria database"}, "values": {"sites": {"Cs": {"Vzz_1e21_V_per_m2": 10.3, "asymmetry": 0.12, "isotope": "133Cs", "quadrupole_coupling_size_MHz": 0.85, "highest_NQR_line_MHz": 0.182}, "Na": {"Vzz_1e21_V_per_m2": -0.47, "asymmetry": 0.53, "Vzz_axis": "along a", "isotope": "23Na", "quadrupole_coupling_size_MHz": 1.19, "highest_NQR_line_MHz": 0.624}, "Mn": {"Vzz_1e21_V_per_m2": 1.27, "asymmetry": 0.41, "isotope": "55Mn", "quadrupole_coupling_size_MHz": 10.2, "highest_NQR_line_MHz": 2.95}, "S1": {"Vzz_1e21_V_per_m2": 11.5, "asymmetry": 0.2, "isotope": "33S", "quadrupole_coupling_size_MHz": 19.4, "highest_NQR_line_MHz": 9.75}, "S2": {"Vzz_1e21_V_per_m2": -6.56, "asymmetry": 0.72, "isotope": "33S", "quadrupole_coupling_size_MHz": 11.0, "highest_NQR_line_MHz": 5.97}}}, "ground_state": {"method": "r²SCAN+rVV10", "program": "dft", "energy_above_hull_meV_per_atom": 81, "magnetic_order": "ferromagnetic", "kind_of_order_is_decided_in_this_method": false}, "notes_on_the_results": {"notes": ["At Cs, Mn, S1 and S2, a coarser mesh of k-points may change the gradient by up to a quarter, or by 0.04 × 10²¹ V/m² where it is small.", "The remaining notes are on the crystal's structure and ground state.", "The magnetic order is undecided, since the lowest states are too close to rank with confidence.", "The gap depends on the order: in r²SCAN+rVV10 and on the same k-points, another state, with opposed spins and no net moment, has a gap of 0.34 eV."]}, "run_times": {"this_property": ["r²SCAN+rVV10 single point with electric field gradients, 2 runs (12 atoms, spin-polarised): 49 s (300 k-points) and 80 s (640 k-points) on 16 vCPUs (Intel Xeon)."]}}